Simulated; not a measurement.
{"property": "capture of carriers at a defect's level", "host": "quartz-type GeO₂", "formula": "GeO2", "space_group": "P3_121", "defect": "a vacancy of Ge", "symbol": "v_Ge", "level": "(0/-1)", "method": "Every value is calculated by DFT, and not measured, in our plane-wave PAW DFT code. Each is under its method's name: the screened hybrid HSE06; DD-r²SCAN, which is r²SCAN with a share of 1/ε∞ = 0.339 of unscreened exact exchange; the middle-range hybrid HISS; or plain r²SCAN, whose gap is too narrow. The cell has 126 sites, on r²SCAN's lattice, with one mean-value k-point and smooth cutoffs centred on 510 eV (HSE06 and HISS) and 540 eV (DD-r²SCAN and r²SCAN). Each charge's start came from a search of many sites, shapes and spins in r²SCAN and HSE06, on an earlier build. HSE06 relaxed those starts. To find two states that a downhill path joins, one charge's structure is then given the other charge and relaxed. Each method relaxed both states at those spins, and followed each along the line through the minima, with closed shells kept unpolarised. Lower electronic states were searched for at both minima's structures, and not at the other points. The points take a looser SCF tolerance than the default, which moved a test's energy by under 0.2 meV. Where the carrier leaves its orbital on the defect, the difference of the two curves is extended as a straight line. Levels have Kumagai and Oba's correction (Phys. Rev. B 89, 195205), and count from that method's own band edges. The ions beyond the cell are added, as a second vibration that a point charge displaces, to the relaxation energies, Huang–Rhys factors, light, barriers and cross-sections. Cross-sections follow Alkauskas, Yan and Van de Walle (Phys. Rev. B 90, 075202), on each method's anharmonic curves. All take HSE06's electron–phonon coupling with the bands within 26 meV of the edge, uncorrected for the cell's charge, and a point charge's Sommerfeld factor at HSE06's harmonic mean mass. That analysis is by our own code. There is no spin–orbit coupling, dispersion term, vibrational entropy or narrowing of the gap by vibrations.", "lab_check": {"result": "This kind missed most of the marks that were set before it was compared with measurements. Only its levels passed. The figures are HSE06's, mostly for Si, Ge and GaN, and no gate oxide or silicon nitride was checked.", "levels": "Passed in HSE06 and DD-r²SCAN, and missed in the other two. 55 of 57 were found, and missed by 0.13 eV on average (10% of the gap), and by up to 0.67. DD-r²SCAN's missed by 0.13, HISS's by 0.18 and r²SCAN's by 0.28. Differences within a host missed by 0.14 eV, which is 90% of their mean size, though those over 0.2 eV had the right sign in 93% of pairs. The only three in oxides (Ga₂O₃ and ZnO) were all about 0.4 eV too shallow (34 to 71% of their depth). HSE06's gaps of GaN and AlN are 8% too narrow, and the other hybrids' 5 to 16% too wide. Oxides' gaps may be further off.", "relaxation_energies": "Missed. 20 were too large by 0.17 eV on average (53% of the measured mean), as an offset and not a factor, and the other hybrids' were larger still. In GaN about 0.07 eV of that comes from how the measured ones are defined. Changes within a host were good to 28%, and those over 0.1 eV had the right sign in 96% of pairs. Ten phonon energies were 37% too low, largely as they leave out the ions beyond the cell.", "light": "Missed. All 16 energies were too low, by 0.45 eV on average (17%; DD-r²SCAN's missed by 12% and HISS's by 11%) and by up to 1.3 in ZnO, though changes over 0.2 eV within a host all had the right sign. Ten widths in GaN were within 11% on average, but their order was unreliable.", "cross_sections": "Missed badly. 30 of 44 got a value. The 16 that release under three times their relaxation energy were off by a median factor of 10, and by up to 10⁵. The other 14 were off by a median factor of about 6,000, and by up to 10¹⁰ or more, nearly all too low, as were all 7 at attractive centres.", "barriers": "Missed. The cross-sections' own had a value for only 11, which missed by 0.02 eV on average, or as much as their size. Of the 16 classical barriers on the curves, 8 were under 0.1 eV, and the rest were 0.12 to 2.3 eV. So a high barrier or a small cross-section here doesn't show that the real capture is slow."}, "known_error": "A random sample, of 69 levels of 25 defects, was repeated in HSE06 in a cell about twice as large, at one k-point. In gaps over 2 eV the levels moved by 0.3% of the gap on average, the relaxation energies by 1.5% of their mean and the barriers by 5% of theirs. In narrower gaps those were 1.3%, 7% and 27%, the last mostly in a few cases. Cross-sections typically moved under twofold, but at worst by over 10⁵ (in Ge). By the later, fuller set of those repeats, about one in nine distances between the minima, and one in seven Huang–Rhys factors, moved by 10% or more. Searching 26 crossings in all coordinates changed their barriers by about 20% of their mean, and lowered 5 by over 0.1 eV. In a small cell, VASP's HSE06 repeated 172 sums of the two relaxation energies to 0.3% of their mean in the wider gaps, and to 0.5% in the narrower. In one more it ended in another electronic state, and was 55% higher. A barrier that rests on an extended curve is rough. Searching 61 defects again, with three times the random moves, found a lower state at 7 of their 183 stable charges (4%).", "definitions": "Q is the mass-weighted distance along the straight line from the higher charge's minimum (x = 0) to the lower's (x = 1). A charge's relaxation energy is its energy at the other's structure above its own minimum. Its phonon energy is from the cell's curvature along Q about that minimum, and its Huang–Rhys factor counts the phonons in its relaxation. A barrier on the curves is the least classical energy at which the two states meet, with the carrier at its band's edge. Tunnelling or a crossing off the line can make a real activation energy far lower, and a repulsive centre's field adds to it. Marcus's is (released − λ)²/4λ, for the mean relaxation energy λ, where the two are within twofold. A capture is inverted if it releases more than the final charge's relaxation energy. Light's energies are vertical ones, between the level and that band's edge. They're given where they lie in the gap and both charges keep the carrier on the defect, and don't show that it glows. A width is at half height, for a Gaussian. It takes one vibration along the line for all those in the cell, and so is narrower than they would give wherever soft and stiff ones both take part. A cross-section is for direct capture by many phonons alone, into one final structure, and is the coefficient over √(3kT/m), with the density-of-states mass. It leaves out capture through excited or hydrogen-like states, other vibrations, Auger capture and light, so a real one can be far larger. The carrier is taken to be in its band, though many oxides trap holes by themselves. A host's atom between the sites, with an empty site beside it, has sometimes just swung aside by about 1 Å, with its bonds whole. A small v is a vacancy.", "notes_with_values_in_HSE06_unless_they_name_another_method": ["Some of these results are doubtful; see the notes after them."], "band_gap_eV": {"HSE06": 5.58, "DD-r²SCAN": 7.82, "HISS": 6.91, "r²SCAN": 4.22}, "level_above_valence_band_eV": {"HSE06": 5.11, "DD-r²SCAN": 6.47, "HISS": 6.05, "r²SCAN": 4.0}, "distance_between_the_minima_u½Å": {"HSE06": 6.46, "DD-r²SCAN": 6.71, "HISS": 6.69, "r²SCAN": 6.67}, "longest_move_of_an_atom_Å": {"HSE06": 0.39, "DD-r²SCAN": 0.39, "HISS": 0.39, "r²SCAN": 0.41}, "part_of_each_relaxation_energy_from_ions_beyond_the_cell_eV": 0.29, "states": [{"charge": 0, "net_spin_μB": 0, "structure_in_HSE06": "One O lies between the sites, with 2 O at 1.39 to 1.43 Å. One O lies between the sites, with 2 Ge at 1.79 to 1.81 Å. A 2-fold site of O is empty, 2.93 Å from the O and 1.13 Å from the O. A 4-fold site of Ge is empty, 1.19 Å from the O and 1.60 Å from the O. A 2-fold site of O is empty, 1.66 Å from the O and 2.04 Å from the O. Those two atoms are 2.62 Å apart.", "relaxation_energy_eV": {"HSE06": 1.87, "DD-r²SCAN": 2.1, "HISS": 2.11, "r²SCAN": 1.72}, "phonon_energy_meV": {"HSE06": 20, "DD-r²SCAN": 20, "HISS": 20, "r²SCAN": 20}, "Huang_Rhys_factor": {"HSE06": 82.0, "DD-r²SCAN": 93.0, "HISS": 93.0, "r²SCAN": 75.0}}, {"charge": -1, "net_spin_μB": 1, "structure_in_HSE06": "One O lies between the sites, with 2 O at 1.39 to 1.43 Å. A 4-fold site of Ge is empty, 1.09 Å from the O. A 2-fold site of O is empty, 1.70 Å from the O. The two empty sites are 1.75 Å apart. Of the host's other atoms, these have drawn together: O–Ge from 3.63 to 2.17 Å.", "relaxation_is_a_rough_one_from_an_extended_curve_in": "HSE06, DD-r²SCAN, HISS and r²SCAN", "relaxation_energy_eV": {"HSE06": 1.73, "DD-r²SCAN": 1.92, "HISS": 1.87, "r²SCAN": 1.52}, "phonon_energy_meV": {"HSE06": 17, "DD-r²SCAN": 18, "HISS": 18, "r²SCAN": 16}, "Huang_Rhys_factor": {"HSE06": 87.0, "DD-r²SCAN": 93.0, "HISS": 90.0, "r²SCAN": 82.0}}], "electron_capture": {"reaction": "v_Ge(0) + e⁻ → v_Ge(-1)", "centre": "neutral", "energy_released_eV": {"HSE06": 0.48, "DD-r²SCAN": 1.36, "HISS": 0.86, "r²SCAN": 0.22}, "barrier_rests_on_an_extended_curve_in": "HSE06, DD-r²SCAN and r²SCAN", "barrier_on_the_curves_eV": {"DD-r²SCAN": 0.05}, "Marcus's_barrier_eV": {"HSE06": 0.24, "DD-r²SCAN": 0.05, "HISS": 0.16, "r²SCAN": 0.3}, "absorbed_light_that_frees_the_carrier_eV": {"HSE06": 2.34, "DD-r²SCAN": 3.46, "HISS": 2.97, "r²SCAN": 1.94}, "direct_multiphonon_cross_section_at_300_K_cm²": {"HSE06": 1.2e-17, "DD-r²SCAN": 3.8e-14, "HISS": 3e-16, "r²SCAN": 8e-19}, "its_range_among_the_hybrids_in_decades": 3.5, "in_HSE06": {"coupling_eV_per_u½Å": 0.074, "coupling_taken_at": "v_Ge(-1)", "Sommerfeld_factor_at_300_K": 1.0, "coefficient_at_300_K_cm³_per_s": 2.2e-10, "cross_section_cm²": {"150 K": 1.8e-20, "450 K": 1.5e-16}, "its_activation_energy_near_300_K_eV": 0.19}}, "hole_capture": {"reaction": "v_Ge(-1) + h⁺ → v_Ge(0)", "centre": "attractive", "energy_released_eV": {"HSE06": 5.11, "DD-r²SCAN": 6.47, "HISS": 6.05, "r²SCAN": 4.0}, "barrier_on_the_curves_eV": {"HSE06": "over 2.5", "DD-r²SCAN": "over 2.5", "HISS": "over 2.5"}, "Marcus's_barrier_eV": {"HSE06": 1.52, "DD-r²SCAN": 2.47, "HISS": 2.07, "r²SCAN": 0.87}, "emitted_light_eV": {"HSE06": 3.24, "DD-r²SCAN": 4.37, "HISS": 3.94, "r²SCAN": 2.28}, "its_width_at_0_K_eV": {"HSE06": 0.51, "DD-r²SCAN": 0.54, "HISS": 0.54, "r²SCAN": 0.48}, "doubts_on_the_cross_section": "An attractive centre often captures much faster through its hydrogen-like states.", "direct_multiphonon_cross_section_at_300_K_cm²": {"HSE06": "under 1e-24", "DD-r²SCAN": "under 1e-24", "HISS": "under 1e-24", "r²SCAN": "under 1e-24"}, "in_HSE06": {"coupling_eV_per_u½Å": 0.015, "coupling_taken_at": "v_Ge(-1)", "Sommerfeld_factor_at_300_K": 57.0}}, "agreement_between_methods": {"the_level_lies": {"in the gap's upper half": "HSE06, DD-r²SCAN, HISS and r²SCAN"}, "the_lower_barrier_on_the_curves_is": {"the electron's": "HSE06, DD-r²SCAN, HISS and r²SCAN"}, "the_electron's_capture_is": {"not inverted": "HSE06, DD-r²SCAN, HISS and r²SCAN"}, "the_hole's_capture_is": {"inverted": "HSE06, DD-r²SCAN, HISS and r²SCAN"}, "range_of_λ_among_the_hybrids_as_percent_of_its_mean": 11}, "atoms_in_HSE06": {"orbital_that_takes_the_carrier": "By Löwdin's projections at x = 0.5 and one k-point, which can make like atoms differ, it has 45% on Ge2 (mostly s), 11% on O1 (mostly p), 8% on O5 (mostly p) and 6% on O8 (mostly p), and 4% on the half of the atoms that is furthest from the defect.", "bonds_and_near_distances_that_change_most_Å_from_0_to_-1": ["O1–Ge2 1.808 → 2.173", "O1–O3 2.726 → 2.877", "O5–Ge2 1.811 → 1.945", "O1–O4 2.863 → 2.977", "Ge1–O1 1.790 → 1.709", "Ge2–O8 1.739 → 1.817", "O5–Ge3 1.776 → 1.717", "O7–Ge2 1.715 → 1.768"], "columns": "atom | place at x = 0, in Å from the defect's middle | move to x = 1, in Å | moments at x = 0 and 1, in μB | Bader charges likewise", "nearest_atoms": ["O1 | 1.09 -0.29 -0.08 | 0.24 0.28 -0.14 | 0.00 0.13 | -1.24 -1.21", "O2 | -1.49 0.14 0.07 | 0.08 0.07 -0.08 | 0.00 0.03 | -0.04 -0.05", "Ge1 | 1.85 -0.30 -1.70 | 0.12 0.08 -0.09 | 0.00 0.02 | 2.59 2.53", "O3 | -1.34 -0.09 -1.29 | 0.04 0.06 -0.07 | 0.00 0.00 | -0.61 -0.60", "O4 | -1.11 1.50 0.29 | -0.02 0.11 -0.11 | 0.00 0.01 | -0.64 -0.64", "Ge2 | 0.96 -1.69 1.06 | -0.30 0.09 0.05 | 0.00 0.49 | 2.57 1.99", "O5 | -0.33 -2.78 1.70 | -0.07 -0.27 0.15 | 0.00 0.09 | -1.26 -1.27", "O6 | 1.74 1.08 -2.83 | 0.08 -0.04 -0.24 | 0.00 0.01 | -1.29 -1.30", "O7 | 1.97 -2.63 0.04 | -0.25 0.09 0.01 | 0.00 0.04 | -1.31 -1.30", "O8 | 1.59 -1.39 2.66 | 0.00 -0.10 0.02 | 0.00 0.08 | -1.30 -1.28", "Ge3 | -0.26 -3.87 3.10 | -0.02 -0.20 0.12 | 0.00 0.02 | 2.58 2.55"]}, "curves_in_HSE06": {"columns": "x | Q in u½Å | the cell's energy in eV above its own minimum, of v_Ge(0) | of v_Ge(-1). Brackets mark a point that the curve leaves out, as one charge's electrons are changing their state there or before it, and a dash one that wasn't obtained.", "points": ["-1.10 | -7.08 | 2.576 | (3.547)", "-0.80 | -5.17 | 1.392 | (2.400)", "-0.53 | -3.42 | 0.606 | (1.641)", "-0.27 | -1.77 | 0.158 | (1.201)", "0.00 | 0.00 | 0.000 | (0.972)", "0.25 | 1.62 | 0.120 | (0.725)", "0.50 | 3.23 | 0.453 | 0.363", "0.75 | 4.85 | 0.952 | 0.094", "1.00 | 6.46 | 1.573 | 0.000", "1.31 | 8.44 | 2.450 | 0.136", "1.65 | 10.65 | 3.544 | 0.580", "2.03 | 13.11 | 4.877 | 1.372", "2.46 | 15.89 | 6.519 | 2.571"]}, "host_crystal": {"primitive_cell_Å": ["4.9873 0.0000 0.0000", "-2.4936 4.3191 0.0000", "0.0000 0.0000 5.6746"], "supercell_matrix": [[0, 1, -2], [2, -1, 0], [-3, -2, 0]], "nearest_image_Å": 12.4, "means_over_directions_in_r²SCAN": {"optical_permittivity": 2.95, "static_permittivity": 5.92, "mean_longitudinal_optical_phonon_meV": 88}, "masses_of_one_band_and_valley_in_HSE06": {"electron": {"density_of_states": 0.41, "harmonic_mean": 0.41}, "hole": {"density_of_states": 10.0, "harmonic_mean": 4.3}}}, "notes_on_the_results": {"notes_with_values_in_HSE06_unless_they_name_another_method": ["This v_Ge(-1) lies 1.37 eV above the lowest that was found at that charge, and so is metastable. The level between the two charges' lowest states is at 3.74 eV from the valence band's edge.", "v_Ge(-1) is never the lowest charge (a negative U), by at least 0.18 eV: 0 and -2 are equal at 3.56 eV from the valence band's edge."]}, "run_times": ["HSE06 relaxation and search for lower electronic states in our DFT code, 4 runs (125 atoms): 17 to 37 s each on one H100.", "HSE06 in our DFT code: both charges' relaxations, the points of both curves, and the searches for lower electronic states (125 atoms): 133 s on one H100.", "HSE06 relaxation of the perfect supercell, and band edges in the primitive cell, in our DFT code (126 atoms): 12 s on one H100.", "HSE06 electron–phonon couplings with the band edges in our DFT code (125 atoms): 75 s on one H100.", "DD-r²SCAN in our DFT code: both charges' relaxations, the points of both curves, and the searches for lower electronic states (125 atoms): 191 s on one H100.", "DD-r²SCAN relaxation of the perfect supercell, and band edges in the primitive cell, in our DFT code (126 atoms): 15 s on one H100.", "HISS in our DFT code: both charges' relaxations, the points of both curves, and the searches for lower electronic states (125 atoms): 172 s on one H100.", "HISS relaxation of the perfect supercell, and band edges in the primitive cell, in our DFT code (126 atoms): 29 s on one H100.", "r²SCAN in our DFT code: both charges' relaxations, the points of both curves, and the searches for lower electronic states (125 atoms): 620 s on 32 vCPUs (AMD EPYC 9755).", "r²SCAN relaxation of the perfect supercell, and band edges in the primitive cell, in our DFT code (126 atoms): 13 s on 32 vCPUs (AMD EPYC)."]}